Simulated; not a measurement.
{"formula": "BaSrBiSbO6", "space_group": "R3", "property": "Seebeck coefficient against doping and temperature", "of": {"carriers": "electrons"}, "method": {"name": "Boltzmann equation at a constant relaxation time, on r²SCAN's bands with spin–orbit coupling", "program": "The DFT code and BoltzTraP2 26.3.1", "known_error": "In our only tests with gaps over 1 eV in r²SCAN, on three oxides and TiCoSb, whose gaps reach 2.2 eV, it fell short of all 14 measured coefficients, typically by a third."}, "notes": ["BoltzTraP2 interpolated the bands from 566 k-points that symmetry leaves distinct, and misses further points near the edges by about 1 meV.", "Each mass is that of one parabolic band with as many electrons and the same conductivity or Seebeck coefficient.", "The values without an axis are for grains of all orientations side by side.", "While one sign of carrier conducts, the coefficient depends on how the relaxation time changes with energy, and not on its length. The second set of values has scattering in proportion to the density of states, which in doped crystals missed measurements by more, nearly always falling short, and sometimes had the wrong sign.", "Doping only moves the Fermi level in the static crystal's bands, which is crude at 10²¹ per cm³. Phonon drag and polarons are left out, and whether the crystal can be so doped or so heated isn't calculated.", "The remaining notes are on the crystal's structure and ground state.", "With spin–orbit coupling a gap in r²SCAN is usually too narrow, so it needn't be nearer the real one than the gap without."], "values": {"net_doping_per_cm3": [1e+18, 1e+19, 1e+20, 1e+21], "seebeck_coefficient_microvolt_per_K": {"300 K": [-495, -299, -126, -49], "600 K": [-598, -401, -216, -89], "900 K": [-666, -469, -277, -119]}, "seebeck_coefficient_with_scattering_by_density_of_states_microvolt_per_K": {"300 K": [-444, -250, -83, -1], "600 K": [-528, -330, -142, -15], "900 K": [-582, -385, -192, -42]}, "seebeck_coefficient_by_axis_microvolt_per_K": {"a": {"300 K": [-495, -299, -126, -52], "600 K": [-600, -403, -218, -92], "900 K": [-670, -472, -281, -122]}, "c": {"300 K": [-494, -299, -126, -42], "600 K": [-594, -397, -210, -82], "900 K": [-660, -462, -270, -114]}}, "conductivity_over_relaxation_time_1e18_per_ohm_m_s": {"300 K": [0.056, 0.56, 5.5, 41], "600 K": [0.052, 0.51, 5.0, 38], "900 K": [0.045, 0.45, 4.3, 34]}, "conductivity_over_relaxation_time_by_axis_1e18_per_ohm_m_s": {"a": {"300 K": [0.055, 0.55, 5.3, 42], "600 K": [0.051, 0.51, 4.9, 39], "900 K": [0.044, 0.44, 4.3, 35]}, "c": {"300 K": [0.059, 0.59, 5.7, 39], "600 K": [0.054, 0.53, 5.1, 36], "900 K": [0.045, 0.45, 4.3, 33]}}, "fermi_level_above_the_conduction_band_bottom_eV": {"300 K": [-0.08, -0.02, 0.07, 0.26], "600 K": [-0.23, -0.11, 0.03, 0.24], "900 K": [-0.4, -0.22, -0.03, 0.21]}, "conductivity_mass_in_electron_masses": {"300 K": [0.5, 0.5, 0.52, 0.69], "600 K": [0.55, 0.55, 0.57, 0.74], "900 K": [0.63, 0.63, 0.65, 0.82]}, "seebeck_mass_in_electron_masses": {"300 K": [1.0, 1.0, 1.0, 1.7], "600 K": [1.1, 1.1, 1.2, 1.6], "900 K": [1.3, 1.3, 1.3, 1.5]}, "highest_power_factor_over_relaxation_time_1e10_W_per_m_K2_s": {"300 K": 10, "600 K": 31, "900 K": 51}, "doping_at_that_power_factor_per_cm3": {"300 K": 8e+20, "600 K": 6e+20, "900 K": 7e+20}, "seebeck_coefficient_at_that_power_factor_microvolt_per_K": {"300 K": -54, "600 K": -109, "900 K": -145}, "with_a_coefficient_of_at_least_100_microvolt_per_K": {"highest_power_factor_over_relaxation_time_1e10_W_per_m_K2_s": {"300 K": 8.7}, "doping_at_that_power_factor_per_cm3": {"300 K": 1e+20}, "seebeck_coefficient_at_that_power_factor_microvolt_per_K": {"300 K": -121}}, "gap_of_these_bands_eV": 2.27}, "structure": {"cell": {"a": 6.05, "c": 14.47}, "sites": [["Ba", "3a", 0, 0, 0], ["Sr", "3a", 0, 0, 0.4884], ["Bi", "3a", 0, 0, 0.7485], ["Sb", "3a", 0, 0, 0.2491], ["O", "9b", 0.0333, 0.5758, 0.9984], ["O", "9b", 0.1036, 0.3654, 0.8382]], "relaxed_in": "r²SCAN", "starting_structure": "a calculated one from the Materials Project"}, "ground_state": {"method": "r²SCAN", "program": "dft", "energy_above_hull_meV_per_atom": 21, "magnetic_order": "none"}, "notes_on_the_results": {"notes": ["The bands have a gap of 2.27 eV, against a gap of 2.55 eV without spin–orbit coupling.", "Within 0.3 eV of their bottom, the conduction bands have minima at the zone-boundary point k = (0.5, 0, 0.5) (3 valleys), at Γ (one valley, 0.17 eV higher) and at the zone-boundary point k = (0, 0, 1.5) (one valley, 0.18 eV higher). Here k is in the reciprocal axes of the conventional cell. Valleys with a barrier of under 15 meV between them count as one.", "The highest power factor is sought among the dopings of 10¹⁷ to 10²¹ per cm³ that give the coefficient the carriers' own sign, and leave the Fermi level within 0.5 eV of the gap. At 300 K its coefficient is under 100 μV/K in size, so the carriers' own conduction of heat would leave a poor thermoelectric.", "The remaining notes are on the crystal's structure and ground state.", "Without spin–orbit coupling, a wide gap in r²SCAN of an oxide of Bi is typically within about 10% of the measured edge of absorption."]}, "run_times": {"this_property": ["r²SCAN+SOC single point with band energies, 3 runs (10 atoms, 4×4×4 k-mesh): from 20 s (bands at 60 k-points) to 45 s (bands at 261 k-points) on 16 vCPUs (AMD EPYC), summing to 1.8 min.", "BoltzTraP2, band interpolation and Boltzmann transport (10 atoms, 6 bands, 566 irreducible k-points): 8 s on 4 vCPUs (Intel Xeon).", "BoltzTraP2, band interpolation and search for valleys (10 atoms, 6 bands, 566 irreducible k-points): 6 s on 4 vCPUs (Intel Xeon).", "Together these used 30 vCPU-minutes."]}}